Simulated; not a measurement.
{"formula": "Tl3PO4", "space_group": "P6_3", "property": "lattice thermal conductivity", "of": {"temperature_K": 600}, "method": {"name": "the phonons' Boltzmann equation with three-phonon, four-phonon and isotope scattering, and wave-like tunnelling between branches, on forces from r²SCAN", "program": "The DFT code, phono3py 4.13 and FourPhonon 1.3, with our own scripts for the force constants", "known_error": "In our tests near 300 K, some in PBEsol, crystals that were too anharmonic for this method or had imaginary modes came out at 0.3 to 4 times the measured value."}, "notes": ["The crystal is taken as perfectly ordered, and any mixing of its elements on one kind of site, as in a solid solution, would usually lower the conductivity, and greatly if their masses differ widely.", "An element's sites are numbered in the order in which the structure lists them.", "Wavevectors q are in the reciprocal axes of the conventional cell.", "The vibrations are calculated without spin–orbit coupling, which can shift them with such heavy atoms.", "The remaining notes are on the crystal's structure and ground state.", "The gap in r²SCAN is typically 20 to 30% too narrow, by our tests.", "With spin–orbit coupling a gap in r²SCAN is usually too narrow, so it needn't be nearer the real one than the gap without."], "caution": "Some of these results are doubtful; see the notes after them.", "structure": {"cell": {"a": 8.527, "c": 5.088}, "sites": [["Tl", "6c", 0.0904, 0.3594, 0], ["P", "2b", "1/3", "2/3", 0.4871], ["O", "2b", "1/3", "2/3", 0.1794], ["O", "6c", 0.1383, 0.5374, 0.5829]], "relaxed_in": "r²SCAN", "starting_structure": "a calculated one from the Materials Project"}, "values": {"conductivity_W_per_m_K": null}, "ground_state": {"method": "r²SCAN", "program": "dft", "energy_above_hull_meV_per_atom": 0, "magnetic_order": "none"}, "notes_on_the_results": {"notes": ["The conductivity isn't settled, since the calculation gives its phonons a mean width of 16.4% of their frequencies, counting none as over 100%, which is too wide for the method, whose limit is 8%. That width may be the method's error, since the crystal has stiff bonds, with phonons up to 1024 cm⁻¹, and where such bonds swing, as in a molecular ion, this method can overstate four-phonon scattering. Without four-phonon scattering, whose calculated rates are unsure once they are so high, the mean width would be 6.1%. The fitted force constants give no imaginary phonon.", "The solution itself came to 0.52 W/(m K), as a mean over directions. That and the figures below may be far off, and count as no values. In our tests, crystals that were too anharmonic mostly came out at 0.4 to 0.9 times their measured conductivities, but CuI at 4 times. The force constants were fitted to the forces in 86 randomly displaced supercells, with Born charges found by perturbation theory with r²SCAN.", "By direction, the solution came to 0.44 W/(m K) in the plane of a and b, and 0.66 along c.", "The heat capacity is 1.89 MJ/(m³ K). In displacements as large as classical thermal motion's, the cubic forces are 22% of the harmonic ones. The strongest bonds set that figure, which says little of a loosely held atom. Over all the modes, most of which carry little heat, the phonons' widths are on average 16.4% of their frequencies, and would be 6.1% without four-phonon scattering. Four-phonon collisions make 43% of the scattering of those that carry the heat.", "Half of the heat is carried by phonons below 18 cm⁻¹, and nine tenths below 132, in a spectrum that reaches 1024 and whose widest gap runs from 565 to 895. Half is carried by free paths of over 6.6 nm, in modes that hold 0.53% of the heat capacity. Half is carried by phonons that are faster than 1.2 km/s, and half by those that live longer than 5.3 ps. These medians follow whichever modes still carry the heat, so more scattering can raise them.", "By frequency, in steps of 50 cm⁻¹ from zero, the shares of the heat are 82, 7, 2, 1, 2, 0, 0, 0 and 2%, with 4% above 450. By branch, counted from the lowest at each wavevector, the first 6 carry 27, 27, 21, 1, 1 and 1%, and the other 42 together 21%.", "These are the 8 modes with the largest shares of the heat on this mesh of 539 wavevectors, each with its number of equivalent wavevectors, its frequency, speed and lifetime, and their joint share: branch 1 at q = (1/7, 0, 1/11), ×12, 8 cm⁻¹, 1.1 km/s, 18 ps, 5.7%; branch 3 at q = (1/7, 0, 1/11), ×12, 18 cm⁻¹, 2.0 km/s, 5.5 ps, 5.4%; branch 2 at q = (1/7, 0, 1/11), ×12, 11 cm⁻¹, 1.3 km/s, 14 ps, 5.3%; branch 2 at q = (1/7, 0, 0), ×6, 10 cm⁻¹, 1.4 km/s, 18 ps, 5.1%; branch 3 at q = (0, 0, 1/11), ×2, 14 cm⁻¹, 2.2 km/s, 19 ps, 4.5%; branch 3 at q = (1/7, 0, 0), ×6, 11 cm⁻¹, 1.6 km/s, 10 ps, 3.9%; branch 1 at q = (1/7, 0, 0), ×6, 7 cm⁻¹, 1.1 km/s, 22 ps, 3.4%; branch 2 at q = (0, 0, 1/11), ×2, 9 cm⁻¹, 1.6 km/s, 24 ps, 2.8%. The modes nearest Γ also stand for the longer waves that the mesh misses, so their shares, and those of the lowest frequencies, depend on the mesh. The four-phonon rates are sampled at random, so the lifetime and share of a mode that is scattered mostly that way can be far off.", "It would be 37% higher without four-phonon scattering, the same with one isotope of each element, and the same by relaxation times. Tunnelling between modes gives 64% of it, or 0.33 W/(m K), which is left out of the shares of the heat above. Our own correction for the longest sound waves, which phono3py's mesh samples poorly, gives 6% of the conductivity. In grains of 100 nm, whose walls scatter every phonon, it is 0.50 W/(m K), or 96% as much. That includes 0.33 W/(m K) of tunnelling, which was calculated again with the walls' scattering added to the modes' widths. Of the heat in those grains, tunnelling aside, half is carried below 19 cm⁻¹ and nine tenths below 145, and the lowest three branches carry 73%. With tunnelling, the conductivity within such a grain is 0.43 W/(m K) along a, 0.43 along b and 0.62 along c. Tunnelling isn't calculated again for the mean values without four-phonon scattering and with one isotope of each element, but is held at 0.33 W/(m K).", "By the fitted force constants, the lowest optical mode at Γ is 32 cm⁻¹, moving the atoms mostly perpendicular to c, with 82% of its kinetic energy on Tl and 15% on O (14% on O2); and the lowest mode of the waves that double the cell, at M, is 15 cm⁻¹, moving the atoms mostly perpendicular to c, with 87% of its kinetic energy on Tl. Under 40 cm⁻¹ the fit can be off by tens of cm⁻¹, and can hide a weak instability. A mode can be low because its atoms are heavy, so these shares needn't show which atom is held most loosely.", "At 600 K its phonons are strongly damped. Heat then also shifts their frequencies, which is left out, and can change the value by a third or more. The widths and the four-phonon share may be too high, and the conductivity too low, since the crystal has stiff bonds, with phonons up to 1024 cm⁻¹, and where such bonds swing, as in a molecular ion, this method can overstate four-phonon scattering.", "A separate calculation of its harmonic spectrum, by frozen waves, found no imaginary mode at its own wavevectors."]}, "run_times": {"this_property": ["Drawing of randomly displaced supercells: 2 s on 4 vCPUs (AMD EPYC).", "r²SCAN single point, 18 runs: from 15 s (48 atoms, 4 k-points) to 30 s (64 atoms, 3 k-points) on 4 vCPUs (AMD EPYC), summing to 6.7 min.", "r²SCAN single point, 72 runs: from 7 s (80 atoms, 2 k-points) to 22 s (80 atoms, 2×2×2 k-mesh) on 16 vCPUs, summing to 14 min.", "r²SCAN DFPT permittivity and Born charges with their ground state (16 atoms, 45 k-points, further k-points of its own for the field's response): 17 s on 16 vCPUs (AMD EPYC).", "phono3py and FourPhonon, phonon Boltzmann transport with three-phonon scattering and randomly sampled four-phonon processes, after a fit of force constants to given forces (16 atoms, 539 three-phonon q-points): 3.3 min on 16 vCPUs (AMD EPYC).", "Together these used 5.2 vCPU-hours."]}}